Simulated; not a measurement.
{"formula": "La2Pd5Si2", "space_group": "P4/mmm", "property": "Bader charges", "method": {"name": "r²SCAN, with Bader's analysis of the density", "program": "our DFT code", "known_error": "In our tests on over 100 crystals, our DFT code's and VASP's mean charges of an element differed by 0.01 e in the median, and by about 0.3 e at most, in perchlorates, where our DFT code's match a calculation with all the electrons."}, "notes": ["Sites are numbered by element in the order of the structure's list, and are given only where an element's atoms differ by 0.05 e or more.", "A Bader charge is not an oxidation state: in a salt it's usually smaller, and in an alloy it also counts how the atoms share the space.", "Our own script averages the atoms' charges, and gives any maximum of the density on a bond between two like atoms of a non-metal or metalloid to those atoms.", "Electrons between the atoms, as in an electride, count as an atom's unless the density has a maximum there."], "values": {"mean_charges_e": {"La": 1.58, "Pd": -0.67, "Si": 0.09}, "charges_of_unlike_sites_e": {"La1": 1.5, "La2": 1.65, "Pd1": -0.54, "Pd2": -0.7}, "mean_basin_volumes_Å3": {"La": 19.5, "Pd": 19.3, "Si": 15.5}}, "structure": {"cell": {"a": 4.312, "c": 8.954}, "sites": [["La", "1a", 0, 0, 0], ["La", "1b", 0, 0, 0.5], ["Pd", "1c", 0.5, 0.5, 0], ["Pd", "4i", 0, 0.5, 0.2321], ["Si", "2h", 0.5, 0.5, 0.3634]], "relaxed_in": "r²SCAN", "starting_structure": "a calculated one from the Alexandria database"}, "ground_state": {"method": "r²SCAN", "program": "our DFT code", "energy_above_hull_meV_per_atom": 24, "magnetic_order": "none"}, "run_times": {"this_property": ["Our DFT code, r²SCAN single point with Bader charges (9 atoms, 512 k-points): 28 s on 4 vCPUs (AMD EPYC)."]}}